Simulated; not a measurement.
{"formula": "VIrSn", "space_group": "F-43m", "property": "Pockels effect", "method": {"name": "r²SCAN perturbation theory for χ⁽²⁾, the Raman tensors, the Born charges and the vibrations at Γ, in a clamped cell at 0 K and at low optical frequency", "program": "The DFT code, with our own scripts for combining those by Veithen, Gonze and Ghosez's formula", "known_error": "In our tests on three crystals whose gaps in r²SCAN are under 1.5 eV, CdSe's r was 0.9 times the measured one, GaAs's 1.4 times, and CuCl's had the wrong sign."}, "notes": ["r is in Voigt's notation, with x, y and z along a, b and c. Symmetry gives the entries that aren't listed, and all change sign in the inverted crystal.", "Each largest value is over all polarisations of the light and directions of the field. The field's sense, which isn't given, is the one that makes r positive, and its parts' signs follow that.", "A field E changes the refractive index n by −n³rE/2.", "A direction in square brackets is a lattice vector's.", "The values leave out spin–orbit coupling.", "The remaining notes are on the crystal's structure and ground state.", "In an intermetallic compound, boride, carbide or silicide of a transition metal, the gap in r²SCAN can be too wide as well as too narrow."], "structure": {"cell": {"a": 6.05}, "sites": [["V", "4a", 0, 0, 0], ["Ir", "4c", 0.25, 0.25, 0.25], ["Sn", "4b", 0.5, 0.5, 0.5]], "relaxed_in": "r²SCAN", "starting_structure": "a calculated one from the Alexandria database"}, "values": {"largest_r_pm_per_V": 2.21, "largest_n3r_pm_per_V": 319, "largest_n3r_over_the_permittivity_along_the_field_pm_per_V": 7.25, "of_the_largest_r": {"light_polarised": "along [111]", "field": "along [111]", "electrons_part_pm_per_V": 1.33, "ions_part_pm_per_V": 0.88, "clamped_permittivity_along_the_field": 44.1, "vibrations_that_give_most": [{"frequency_cm-1": 195, "part_pm_per_V": 1.04, "kinetic_energy": "84% on V and 14% on Ir"}, {"frequency_cm-1": 204, "part_pm_per_V": -0.16, "kinetic_energy": "66% on Sn and 33% on Ir"}]}, "r_pm_per_V": {"r41": -1.91}, "electrons_parts_pm_per_V": {"r41": -1.15}, "ions_parts_pm_per_V": {"r41": -0.76}, "refractive_index": 5.248}, "ground_state": {"method": "r²SCAN", "program": "dft", "energy_above_hull_meV_per_atom": 40, "magnetic_order": "none"}, "notes_on_the_results": {"notes": ["The electrons' response keeps r²SCAN's own gap, which is about 0.6 eV on its k-mesh, though a mesh can miss the band edges. The cell is clamped, as above its acoustic resonances, so the part that a piezoelectric strain adds is left out.", "The product n³r is largest for about the same light and field as r.", "The ratio of n³r to the clamped permittivity along the field is largest for about the same light and field as r."]}, "run_times": {"this_property": ["r²SCAN DFPT Raman tensors and χ⁽²⁾ with their ground state (3 atoms, 6×6×6 k-mesh, 11×11×11 k-mesh for the density and further k-points of its own for the field's response): 34 s on 16 vCPUs (Intel Xeon).", "r²SCAN DFPT Γ-point phonons, permittivity and Born charges with their ground state (3 atoms, 432 k-points, further k-points of its own for the field's response): 33 s on 4 vCPUs (Intel Xeon).", "Together these used 11 vCPU-minutes."]}}